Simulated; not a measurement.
{"formula": "LiTlMn2Br6", "space_group": "C2/c", "property": "magnetic ground state among collinear orders", "method": {"name": "r²SCAN+U+rVV10 (U = 1.7 eV on Mn)", "program": "dft", "known_error": "On oxides and halides with a U in our tests, it told rightly whether a magnet has a net moment or is an antiferromagnet in 158 of 184, missed measured ordered moments by 0.3 μB on average, and gave an order to 10 of 11 that really have none. Its competing phases and elements may have used any of our builds. Put on one zero, their energies agreed within 0.13 meV per atom in nine of ten, but about one magnetic run in fifty ended in another state."}, "notes": ["The moments are spins alone, and a site's is that within a sphere whose radius is about 0.4 of its atom's shortest bond.", "The values with spin–orbit coupling rest on a further run, with no atom moved and the spins started along c. All the others leave it out.", "In our tests on five chlorides and bromides, the gap in r²SCAN with a U was up to 1.5 eV too narrow.", "With spin–orbit coupling a gap in r²SCAN+U+rVV10 is usually too narrow, so it needn't be nearer the real one than the gap without."], "caution": "Some of these results are doubtful; see the notes after them.", "values": {"magnetic_order": "antiferromagnetic", "kind_of_order_is_decided_in_this_method": true, "net_moment_μB_per_formula_unit": 0.0, "site_moments_μB": {"Mn": [4.41, -4.41]}, "with_spin_orbit": {"sizes_of_spin_moments_μB": {"Mn": 4.41}}, "without_it_on_the_same_k_points": {"sizes_of_spin_moments_μB": {"Mn": 4.41}}, "list_of_orders": [{"order": "spins opposed in all of the Mn–Mn pairs at 4.22 Å, none at 5.35 Å and all at 6.22 Å", "energy_meV_per_magnetic_atom": -12.6}, {"order": "the ground state's order (spins opposed in all of the Mn–Mn pairs at 4.22 Å, none at 5.35 Å and none at 6.22 Å)", "energy_meV_per_magnetic_atom": -12.6}, {"order": "spins opposed in all of the Mn–Mn pairs at 4.22 Å, all at 5.35 Å and all at 6.22 Å", "energy_meV_per_magnetic_atom": -12.4}, {"order": "spins opposed in all of the Mn–Mn pairs at 4.22 Å, all at 5.35 Å and none at 6.22 Å", "energy_meV_per_magnetic_atom": -12.4}, {"order": "parallel spins", "energy_meV_per_magnetic_atom": 0}]}, "structure": {"cell": {"a": 14.159, "b": 12.345, "c": 7.779, "beta": 111.69}, "sites": [["Li", "4e", 0, 0.1792, 0.25], ["Tl", "4e", 0, 0.8393, 0.25], ["Mn", "8f", 0.1881, 0.4349, 0.7078], ["Br", "8f", 0.128, 0.2669, 0.5242], ["Br", "8f", 0.1214, 0.0553, 0.1608], ["Br", "8f", 0.1291, 0.4082, 0.9798]], "relaxed_in": "r²SCAN+U+rVV10 (U = 1.7 eV on Mn)", "starting_structure": "a calculated one from the Alexandria database"}, "ground_state": {"method": "r²SCAN+U+rVV10", "program": "dft", "energy_above_hull_meV_per_atom": 100}, "notes_on_the_results": {"notes": ["By their coarse meshes of k-points, the list's energies can be several meV off.", "The crystal's relaxation moved far from the starting structure.", "Spins are opposed in all of the Mn–Mn pairs at 4.21 Å and in none at 5.36 Å. The spins form (110) layers 1.2 to 4.4 Å apart, two up and two down.", "This is the lowest state found from 14 collinear starts. The list's distances and energies, per Mn, are from rougher runs with fewer k-points, on the structure relaxed from parallel spins. With the two compared states relaxed and with the full k-points, this state lies 12.9 meV per Mn below parallel spins. The list leaves out further states, from −6.4 up."]}}